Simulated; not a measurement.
{"formula": "Pt5CdP", "space_group": "P4/mmm", "property": "orbital make-up of the electronic states", "method": {"name": "r²SCAN, with Löwdin's projections of the states", "program": "our DFT code", "known_error": "In our tests on 61 crystals, our DFT code and VASP agreed within 0.05 eV on a centre and 1 point on a share nine times in ten, but another choice of orbitals often changes a share by 10 to 60% of itself, and typically moves a centre by 0.1 eV, or by 0.3 for an early metal's d and 0.7 for a metal's p."}, "notes": ["Our DFT code projects the states on free atoms' orbitals, made orthogonal by Löwdin's method, and our own script averages over energy, so counts and shares are approximate.", "A shell's centre is the mean energy of the middle 80% of its filled states, over all its element's atoms, and its marks are the means around their 10% and 90% points. Its count includes its share of the bonds, so a formally empty shell has one too.", "In our tests against measurement (in arXiv:1505.05245 and arXiv:2007.11150), r²SCAN put the d states of Zn and Cd 1.6 to 3.2 eV too high.", "Energies are from the Fermi level, and states are counted down to −12 eV, or −17 for Cd 4d and P 3p. A shell may have gaps between its marks, so its centre is a mean and needn't be a level. Weight in a distant band can pull a mark far out, and the centre too.", "Densities of states are of both spins, and are converged to about 5%, except beside narrow peaks and in dips. Those at the Fermi level are averaged over about 0.1 eV, so beside a steep edge they take in its tail.", "The rest of the states lies in shells that aren't named, such as most elements' outer s, or in no orbital, as between the atoms. Most metals' empty p shells aren't projected on, so their neighbours' counts and shares take in part of that weight.", "These states are calculated without spin–orbit coupling, which would split Pt 5d."], "structure": {"cell": {"a": 3.935, "c": 7.1}, "sites": [["Pt", "1a", 0, 0, 0], ["Pt", "4i", 0, 0.5, 0.2989], ["Cd", "1c", 0.5, 0.5, 0], ["P", "1b", 0, 0, 0.5]], "relaxed_in": "r²SCAN", "starting_structure": "a calculated one from the Materials Project"}, "values": {"filled_shells": {"Pt 5d": {"electrons_per_atom": 9.0, "centre_eV": -3.17, "lower_mark_eV": -5.9, "upper_mark_eV": -1.0}, "Cd 4d": {"electrons_per_atom": 10.0, "centre_eV": -8.61, "lower_mark_eV": -8.8, "upper_mark_eV": -7.3}, "P 3p": {"electrons_per_atom": 3.5, "centre_eV": -6.12, "lower_mark_eV": -8.1, "upper_mark_eV": -1.3}}, "states_at_the_fermi_level_per_eV_per_atom": 0.39, "mean_states_per_eV_per_atom_in_ranges_from_the_fermi_level": {"−1.5 to 0 eV": 0.94, "−0.3 to 0 eV": 0.52, "0 to 0.3 eV": 0.26, "0 to 1.5 eV": 0.25}, "shares_at_the_fermi_level_percent": {"Pt 5d": 78, "P 3p": 6, "the rest": 16}, "states_at_the_fermi_level_per_eV_per_atom_of_its_element": {"Pt 5d": 0.43, "Cd 4d": 0.01, "P 3p": 0.16}}, "ground_state": {"method": "r²SCAN", "program": "our DFT code", "energy_above_hull_meV_per_atom": 0, "magnetic_order": "none"}, "notes_on_the_results": {"notes": ["Within 1.5 eV of the Fermi level the density of states, per eV and atom and averaged over about 0.1 eV, is highest (1.73) at −1.45 eV. Within 1.5 eV of the Fermi level it is lowest (0.16) at +0.60 eV."]}, "run_times": {"this_property": ["Our DFT code, r²SCAN single point with density of states (7 atoms, 405 k-points, 2,890-point k-mesh for the density of states): 27 s on 4 vCPUs (AMD EPYC)."]}}